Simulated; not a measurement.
{"formula": "VCl2", "space_group": "P-3m1", "property": "relaxed structure and ground state", "method": {"name": "RPBE", "program": "dft", "in_general": "The crystal is relaxed with density functional theory in a plane-wave PAW code, using RPBE, a GGA functional, with spin. DFT starts from a learned potential's guess (PET-MAD or PET-OMat) where that lies near the starting structure, and from the starting structure too where the guess goes far. A few collinear magnetic orders are tried wherever a moment survives, and the relaxation keeps the starting symmetry unless such an order lowers it. All this is at 0 K, for perfectly ordered crystals, without zero-point energy, spin–orbit coupling, a Hubbard U or long-range dispersion forces."}, "caution": "Some of these results are doubtful; see the notes after them.", "values": {"volume_Å3_per_atom": 27.78, "density_g_per_cm3": 2.43, "formation_energy_eV_per_atom": -1.19, "band_gap_eV": 1.57, "least_direct_gap_eV": 1.57, "magnetic_order": "antiferromagnetic", "net_spin_moment_μB_per_formula_unit": 0.0, "largest_atomic_spin_moment_μB": 2.42}, "structure": {"cell": {"a": 3.633, "c": 7.293}, "sites": [["V", "1a", 0, 0, 0], ["Cl", "2d", "1/3", "2/3", 0.1912]], "relaxed_in": "RPBE", "starting_structure": "a calculated one from the Materials Project", "before_relaxation": {"space_group": "P-3m1", "cell": {"a": 3.639, "c": 6.091}, "sites": [["V", "1a", 0, 0, 0], ["Cl", "2d", "1/3", "2/3", 0.2217]]}}, "measured": ["Measured at an unlisted temperature: a = 3.600 Å and c = 5.830 Å (Acta Chemica Scandinavica 13, 2146, 1959; COD 1528165). The relaxed volume is 27.4% larger. Only the cell is compared, since that entry's coordinates are uncertain."], "notes_on_the_results": {"notes": ["Relaxed VCl₂: space group P-3m1, 3 atoms in the primitive cell, 27.78 Å³ per atom, 2.43 g/cm³", "Neighbours: V has 6 Cl at 2.52 Å [VCl₆ octahedron]. Cl has 3 V at 2.52 Å. The shortest V–V distance is 3.63 Å.", "The strongest bonds, judged by their lengths, form layers, and the shortest contact between those is Cl–Cl at 4.97 Å.", "DFT ends in this structure from a learned potential's guess, which lay near the starting structure.", "Formation energy: −1.190 eV per atom, from bcc V (space group Im-3m) and Cl₂ molecules.", "Magnetism: antiferromagnetic, with no net moment. Spins are opposed in 2/3 of the V–V pairs at 3.63 Å. The moments within atomic spheres, whose radii are about 0.4 of each atom's shortest bond and so grow with it, are V ±2.42 μB.", "This is the lowest state found from 14 collinear starts. On the structure relaxed from parallel spins, rougher runs with fewer k-points give the states these energies in meV per V, by the share of V–V pairs that are opposed: 2/3 at 3.72 Å, 1/3 at 6.44 Å and all at 7.15 Å, −27; this order (2/3 at 3.72 Å, 1/3 at 6.44 Å and half at 7.15 Å), −27; 2/3 at 3.72 Å, 1/3 at 6.44 Å and none at 7.15 Å, −27; 2/3 at 3.72 Å, 2/3 at 6.44 Å and all at 7.15 Å, −26; parallel, 0. With each relaxed and with the full k-points, this state lies 49 meV per V below parallel spins. The list leaves out further states, from −26 up.", "By our own fit to the orders' energies, the V–V pairs at 3.72 Å favour opposed spins, yet this order has 1/3 of them parallel. So a non-collinear order, which this search leaves out, is likely to be lower on the undistorted crystal, although this order's distortion can make up for that.", "This order strains the crystal by up to 1.1% and shifts atoms by up to 0.05 Å, which is averaged out in the structure above.", "Band gap (RPBE): 1.57 eV, direct. That is in the zone of the magnetic cell, which is 4 times as large as the crystal's primitive cell and folds its bands."]}, "run_times": {"this_calculation": ["RPBE single point, 20 runs: from 4 s (3 atoms, 196 k-points, spin-polarised) to 13 s (12 atoms, 48 k-points, spin-polarised, light settings) on 4 vCPUs (Intel Xeon), summing to 2.3 min.", "RPBE relaxation, 4 runs (spin-polarised): from 7 s (3 atoms, 144 k-points, 2 steps) to 40 s (6 atoms, 48 k-points, 15 steps) on 4 vCPUs (Intel Xeon), summing to 65 s.", "RPBE relaxation, 3 runs (spin-polarised): from 7 s (6 atoms, 288 k-points, 2 steps) to 12 s (12 atoms, 36 k-points, 13 steps) on 16 vCPUs, summing to 27 s.", "RPBE single point with band energies, 2 runs (12 atoms, 144 k-points, spin-polarised): 12 s (bands at 60 k-points) and 21 s (bands at 141 k-points) on 16 vCPUs.", "Together these used 30 vCPU-minutes."]}}